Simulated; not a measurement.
{"fragment": "CH2NC", "formula": "C2H2N", "face": "CoSi(100)", "about": "Part of a network of reactions for the thermal atomic layer deposition of CoSi on itself. The slab was cut from the crystal at rev-vdW-DF2's lattice (a = 4.419 Å), and is 7.5 Å thick, with its lowest 50% of atoms held and Co and Si outermost. In rev-vdW-DF2 it had the lowest surface energy, by only 1 to 3%, of 29 endings of 6 low-index faces that aren't polar, each in its smallest cell, at chemical potentials midway between those of the film's equilibria with its two neighbouring solids. In rev-vdW-DF2's tests of this slab with Cl, CO and an adatom, a finer k-mesh than the energies' moved an energy of adsorption by up to 0.008 eV (0.5%), a wider cell (where the site was the same) by 0.005 eV (0.3%), and more held layers by 0.01 eV (0.7%), where the percentages are of those energies' mean size. The clean slab has no moment in rev-vdW-DF2, but r²SCAN+rVV10 has a magnetic state that is 20 meV an atom lower, which isn't used.", "method": "Plane-wave PAW DFT. rev-vdW-DF2 made the structures and vibrations, from starts that learned potentials proposed, and r²SCAN+rVV10, optB88-vdW and RPBE are single points on those structures. optB88-vdW is close kin to rev-vdW-DF2, so their agreement shows little, and RPBE has no dispersion, so it binds large fragments too weakly. A star marks what is adsorbed. Each fragment is alone in its cell on a clean face, where a film that grows is crowded and rough. Energies are electronic, with no zero-point energy unless they say so. The slab is Co48Si48, with its lowest 48 atoms held, in a cell of 1.17 nm² by 22.5 Å, with a dipole correction. Its k-mesh is 2×2 shifted for structures and 3×3 for energies, which are extrapolated from a Gaussian smearing of 0.2 eV. Each energy had a search for lower electronic states. rev-vdW-DF2's also tested for a magnet, and the other methods have spin only where it found one. Free molecules and solids were relaxed in rev-vdW-DF2 too, in cells and meshes of their own, and each method has one cutoff for them and the slab. Atoms count as bonded within 1.22 times the sum of their covalent radii plus 0.1 Å, and hollows of different stacking aren't told apart. Wavenumbers are with the slab held still, so by the reduced mass the stretch of a bond to one of its atoms is too low, by up to about half where that atom is much the lighter.", "search": "The learned potential PET-MAD relaxed 112 starts, which were made by docking it at random sites. It then tried 64 changes to the lowest. Another learned potential relaxed 144 more starts. DFT relaxed 5 of the proposed structures.", "known_errors": ["Against 9 binding energies of H, O and small molecules on Ru, Rh and Ir, derived from measurements, the mean absolute error was 0.33 eV (29% of the mean size) in rev-vdW-DF2, 0.49 (43%) in r²SCAN+rVV10, 0.33 (29%) in optB88-vdW and 0.29 (25%) in RPBE. In rev-vdW-DF2, all of them were too strong. RPBE's error is mostly that of NH₃ and two alkanes, which it binds too weakly or not at all. In rev-vdW-DF2, 7 differences between them of over 0.2 eV (0.61 on average) were 25% off, and 100% had the right sign. So rev-vdW-DF2 missed our pass mark (0.2 eV and 25%, with differences under 50% off and 85% right in sign). Trends between faces are barely tested. No measured case had a halogen, a precursor or a large ligand, or was on Mo or a compound.", "A random 75 early fragments were searched again, about three times as hard and from another seed. In rev-vdW-DF2 that found a state over 0.1 eV lower (3% of a mean formation energy) in 6 of them, by at most 0.8 eV. The larger ones among them had had about 50 to 65 starts on PET-MAD, where later ones have 112."], "formation_energy_eV": {"reaction": "2 CH4(g) + NH3(g) → CH2NC* + 4.5 H2(g)", "rev-vdW-DF2": 3.11, "r²SCAN+rVV10": 3.45, "optB88-vdW": 3.03, "RPBE": 3.99, "range": "0.96 eV, 28% of their mean size (0.42 eV without RPBE)", "signs": "agree"}, "in_rev-vdW-DF2": {"bonded": "C to 1 Co; C to 1 Si", "bonds_to_the_slab_Å": {"C1–Co(s)": [1.81], "C3–Si(s)": [2.02]}, "own_bonds_Å": {"C1–N2": 1.2, "N2–C3": 1.43, "C3–H4": 1.1, "C3–H5": 1.1}, "bader_charge_e": -0.74, "bader_charges_e": {"C1": 0.64, "N2": -1.36, "C3": -0.12, "H4": 0.05, "H5": 0.04}, "work_function_eV": {"clean": 4.79, "with_it": 4.67}, "d_band_centre_of_the_bonded_atoms_when_clean_eV": -1.05, "largest_move_of_a_slab_atom_Å": 0.18, "wavenumbers_cm-1": "96 140 214 369 374 409 463 657 953 1122 1156 1395 1951 2928 2973", "poses_and_their_eV_above_it_on_the_structures_mesh": [["C to 1 Co; C to 1 Si", 0.0], ["C to 1 Co; C to 1 Si", 0.04], ["C to 1 Co (×2)", 0.11], ["C to 1 Co (×2)", 0.14]], "structure_Å": "C1 0.00 0.00 1.52; N2 0.97 0.25 2.18; C3 2.36 0.54 2.09; H4 2.94 -0.28 2.56; H5 2.60 1.47 2.63; Co(s) -1.01 -0.32 0.05; Si(s) 3.00 0.68 0.18"}, "run_times": ["a search for a fragment's poses with the learned potential PET-MAD (101 atoms): 512 s on 16 vCPUs (Intel Xeon).", "relaxations with a learned potential, and not DFT (101 atoms): 13 s on one shared H100.", "rev-vdW-DF2 relaxation of a slab, 6 runs (96 to 101 atoms): 26 to 169 s each on 16 vCPUs (AMD EPYC).", "rev-vdW-DF2 single point on a slab, with a search for lower electronic states, 3 runs (96 to 101 atoms): 20 to 690 s each on 16 vCPUs (AMD EPYC).", "r²SCAN+rVV10 single point on a slab, with a search for lower electronic states, 2 runs (96 to 101 atoms): 140 to 273 s each on 16 vCPUs (AMD EPYC).", "optB88-vdW single point on a slab, with a search for lower electronic states, 2 runs (96 to 101 atoms): 38 to 86 s each on 16 vCPUs (AMD EPYC).", "RPBE single point on a slab, with a search for lower electronic states, 2 runs (96 to 101 atoms): 33 to 55 s each on 16 vCPUs (AMD EPYC).", "rev-vdW-DF2 force constants of an adsorbate by finite differences in the DFT code (101 atoms): 751 s on 16 vCPUs (AMD EPYC)."]}